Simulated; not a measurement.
{"property": "core-level binding energies and their shifts (XPS)", "surface": "Ir(111), with a quarter layer of O in fcc hollows (2×2)", "species": "HfCl4 (hafnium tetrachloride), adsorbed whole. Its Hf is bonded to 1 O of the surface; 2 of its Cl are each bonded to 1 Ir of the surface.", "structure_from": "r²SCAN+rVV10 in our DFT code relaxed it, after a search with a learned potential. It's the lowest structure found in which the adsorbate stays whole, and its reactions, which may lead lower, weren't searched for. In that functional it lies at -2.52 eV from the clean slab and the free adsorbate.", "series": ["Core levels after adsorption of compounds of Hf on Ir(111), with a quarter layer of O in fcc hollows (2×2), changing the ligands", "Core levels after adsorption of the compounds MCl4 on Ir(111), with a quarter layer of O in fcc hollows (2×2), changing the central atom M", "Core levels after adsorption of HfCl4 on metals with adsorbed O, changing the metal, with its usual cover of O"], "slab": "The slab was cut from the bulk crystal, with 4 atomic layers. The lowest 2 are held at the bulk's places. Here its cell has 64 Ir, 4 O, Hf and 4 Cl in all, on 1.02 nm², which makes 0.98 of the added species per nm².", "definition": "A binding energy is the energy that takes one electron out of that atom's core shell, with the other electrons relaxed and the nuclei held, as in the main line of an X-ray photoelectron spectrum (XPS). It counts from the Fermi level. For a shift from a gas, the clean face's work function is added. A shift is this line less the other, so that a positive one is a higher binding energy. Its initial-state part is the change in the depth of the shell's Kohn–Sham level without a hole, and its final-state part is the rest, which is negative where the hole is better screened. Satellites, multiplets and vibrations are left out.", "method": "Plane-wave PAW DFT in VASP 6.6.1, in r²SCAN, RPBE and PBEsol, all on that one structure, with a cutoff of 450 eV, real-space projectors, Gaussian smearing of 0.15 eV, a shifted 3×3 mesh, and the Coulomb kernel cut off across the vacuum. The PAW files are Ir, O, Hf_sv_GW and Cl_GW. Each energy is the difference of two self-consistent total energies, with and without the hole (ΔSCF). The hole is spherical and has no spin, and the rest of the core is frozen. The runs have no spin. The electron goes to the Fermi level. Our own classical correction, for a charge and its mirror image with the calculated dipole, takes out the repulsion of the hole's periodic images. Charges are Bader's, from critic2, and count the hole's own. They're only a rough guide to a shift, since a hole makes its atom's basin swell, and the border between two atoms of one element moves easily. So a species' gain of Bader electrons overstates what the hole draws from the slab, most of all where its atom is bonded to the surface. A bond here is a distance within about 0.4 Å of the sum of two covalent radii.", "scale": "The calculation gives only differences, so each functional is made to match one measured line of each element, which no shift depends on: Hf 4f7/2 at 14.2 eV from the Fermi level in hafnium (as given by the X-Ray Data Booklet); Cl 2p3/2 at 207.39 eV in HCl gas (as given by Beach, 1985); Ir 4f7/2 at 60.8 eV from the Fermi level in iridium (as given by the X-Ray Data Booklet); O 1s at 539.9 eV in H2O gas (as given by Ozaki et al., 2016).", "known_errors": "Our lab check was on faces of metals, clean and with atoms or small molecules. r²SCAN missed 19 measured shifts of the substrate's own top atoms by 0.07 eV on average, or 20% of their mean size (RPBE by 0.06 eV and PBEsol by 0.06 eV), and by 0.1 at most, and had the right sign in 15 of the 15 of 0.2 eV or more. It missed 34 binding energies by 0.20 eV on average, or 0.05% (RPBE by 0.26 eV and PBEsol by 0.27 eV), and by 0.7 at most. In a change of those from one species or surface to another it missed by 0.29 eV, or 23% of the changes' mean size. That met our own marks. It had no case like this one, with such a species on this sort of substrate, so these values' errors may be larger. A transition metal's own line in a compound is less sure: r²SCAN missed 6 measured shifts of Ti, Cr, Fe and Co between gases by 0.45 eV on average, or 18% (HSE06 by 0.30 eV). The scale of Hf is set in a metallic crystal, and carries over to other materials less well. On such scales r²SCAN's binding energies of gases were off from measurements by -0.1 to +0.1 eV for Sn, -1.2 to -0.3 eV for Ti, -1.1 to -0.3 eV for Cr, +0.3 to +0.4 eV for Fe and +0.2 to +0.9 eV for Co (at most 0.3%), and no other element was tested. A distance between such a line and another element's has that error too, and shifts between like compounds should be surer. On the molecules by which we chose the PAW files, r²SCAN's shifts differed on average from those of all-electron PySCF, whose whole core relaxes, by 0.04 eV for Hf (2%; 3 molecules; 0.25 eV in the final-state part alone), 0.09 eV for Cl (3%; 7 molecules; 0.03 eV in the final-state part alone) and 0.03 eV for O (2%; 8 molecules; 0.05 eV in the final-state part alone). No all-electron calculation has tested the frozen core of Ir. In tests on Al, Cu or Ru, a line moved by 0.02 eV on average and 0.07 at most with the holes twice as far apart, at the same coverage (6 holes, in PBEsol); by 0.01 eV on average and 0.02 at most with a finer k-mesh (6 holes, in PBEsol); by 0.04 eV on average and 0.14 at most with a cutoff of 600 eV and exact projectors (6 holes, in r²SCAN). At the top of a tall species the holes' distance moved one by 0.11 eV. No thicker slab of a metal was tested. No shift of a surface species from a free molecule was checked against measurements, and such a one also has the error of the face's vacuum level. The lines are for this coverage, and include the field of the species in the other cells. In three PBEsol tests outside metals, a quarter of the coverage moved a line by 0.14 to 0.37 eV, or 14 to 27% of the species' change to the vacuum level. A line also depends on its structure: bonds 0.02 Å shorter moved one molecule's Hf 4f by 0.22 eV.", "substrate": {"about": "Its own lines are of a hole in a supercell of 64 atoms of the bulk crystal, at the slab's calculated lattice. The scales' crystals have lattices of their own, so even a pure metal's line can differ a little from the one that sets its scale.", "binding_energy_eV": {"Ir 4f7/2": {"r²SCAN": 60.81, "RPBE": 60.81, "PBEsol": 60.81}}, "clean_face's_work_function_eV": {"r²SCAN": 5.71, "RPBE": 5.47, "PBEsol": 5.73}, "work_function_with_the_species_in_r²SCAN_eV": 6.04}, "lines": [{"line": "Hf 4f7/2", "atom": "Hf1", "which_is": "Hf in HfCl4, bonded to 4 Cl, and to O of the surface", "atoms_like_it_with_itself": 1, "bond_lengths_ang": {"Cl": [2.31, 2.34, 2.54, 2.54], "surface O": [2.12]}, "height_over_the_clean_face's_outermost_heavy_atom_ang": 1.6, "binding_energy_eV": {"r²SCAN": 16.19, "RPBE": 16.01, "PBEsol": 15.88}, "shifts": [{"from": "free HfCl4's Hf bonded to 4 Cl", "eV": {"r²SCAN": -2.37, "RPBE": -2.43, "PBEsol": -2.28}, "initial-state_part_in_r²SCAN_eV": 0.05, "final-state_part_in_r²SCAN_eV": -2.42}], "in_r²SCAN": {"bader_charge_without_and_with_the_hole_e": [2.36, 2.24], "species'_gain_of_bader_electrons_with_the_hole": 0.85, "correction_for_the_hole's_images_already_included_eV": -0.02}}, {"line": "Cl 2p3/2", "atom": "Cl2", "which_is": "Cl in HfCl4, bonded to Hf, and to Ir of the surface", "atoms_like_it_with_itself": 2, "bond_lengths_ang": {"Hf": [2.54], "surface Ir": [2.44]}, "height_over_the_clean_face's_outermost_heavy_atom_ang": 1.2, "binding_energy_eV": {"r²SCAN": 198.28, "RPBE": 198.36, "PBEsol": 198.39}, "shifts": [{"from": "free HfCl4's Cl bonded to Hf", "eV": {"r²SCAN": -2.14, "RPBE": -2.19, "PBEsol": -2.02}, "initial-state_part_in_r²SCAN_eV": 0.49, "final-state_part_in_r²SCAN_eV": -2.63}], "in_r²SCAN": {"bader_charge_without_and_with_the_hole_e": [-0.51, 0.01], "species'_gain_of_bader_electrons_with_the_hole": 0.53, "correction_for_the_hole's_images_already_included_eV": -0.02}}, {"line": "Cl 2p3/2", "atom": "Cl3", "which_is": "Cl in HfCl4, bonded to Hf", "atoms_like_it_with_itself": 2, "bond_lengths_ang": {"Hf": [2.34]}, "height_over_the_clean_face's_outermost_heavy_atom_ang": 2.2, "binding_energy_eV": {"r²SCAN": 197.95, "RPBE": 198.05, "PBEsol": 198.03}, "shifts": [{"from": "free HfCl4's Cl bonded to Hf", "eV": {"r²SCAN": -2.46, "RPBE": -2.51, "PBEsol": -2.37}, "initial-state_part_in_r²SCAN_eV": -0.48, "final-state_part_in_r²SCAN_eV": -1.98}], "in_r²SCAN": {"bader_charge_without_and_with_the_hole_e": [-0.6, 0.06], "species'_gain_of_bader_electrons_with_the_hole": 0.49, "range_of_the_like_atoms'_initial-state_shifts_from_this_one_eV": [0.0, 0.15], "correction_for_the_hole's_images_already_included_eV": -0.09}}, {"line": "Ir 4f7/2", "atom": "Ir4", "which_is": "surface Ir bonded to 9 Ir, and to Cl of the species", "atoms_like_it_with_itself": 2, "bond_lengths_ang": {"Ir": "2.70 to 2.74", "species Cl": [2.44]}, "height_over_the_clean_face's_outermost_heavy_atom_ang": -1.2, "binding_energy_eV": {"r²SCAN": 60.46, "RPBE": 60.47, "PBEsol": 60.48}, "shifts": [{"from": "the substrate's own line", "eV": {"r²SCAN": -0.35, "RPBE": -0.34, "PBEsol": -0.33}, "initial-state_part_in_r²SCAN_eV": -0.39, "final-state_part_in_r²SCAN_eV": 0.04}], "in_r²SCAN": {"bader_charge_without_and_with_the_hole_e": [0.08, -0.08], "correction_for_the_hole's_images_already_included_eV": 0.0}}, {"line": "O 1s", "atom": "O5", "which_is": "surface O bonded to 3 Ir, and to Hf of the species", "atoms_like_it_with_itself": 1, "bond_lengths_ang": {"Ir": [2.13, 2.13, 2.13], "species Hf": [2.12]}, "height_over_the_clean_face's_outermost_heavy_atom_ang": 0.1, "binding_energy_eV": {"r²SCAN": 530.45, "RPBE": 530.54, "PBEsol": 530.77}, "in_r²SCAN": {"bader_charge_without_and_with_the_hole_e": [-1.0, -0.72], "correction_for_the_hole's_images_already_included_eV": 0.0}}], "agreement_of_the_functionals": {"shifts_whose_sign_they_agree_on": 4, "shifts_whose_sign_they_disagree_on": 0, "their_mean_span": "0.12 eV, or 7% of the shifts' mean size"}, "clean_face's_top_atoms'_binding_energies_in_r²SCAN_eV": ["O bonded to 3 Ir, 0.0 Å deep: 530.22", "Ir bonded to O and 9 Ir, 1.2 Å deep: 60.71", "Ir bonded to 9 Ir, 1.3 Å deep: 60.08", "Ir bonded to 12 Ir, 3.4 Å deep: 60.88"], "structure": {"about": "In Å, with z along the outward normal. The atoms with lines are numbered, and the rest of the species and the slab's nearest atoms follow.", "cell_ang": [[10.844, 0.0, 0.0], [-5.422, 9.391, 0.0], [0.0, 0.0, 22.0]], "atoms": ["Hf1 0.00 0.00 0.00", "Cl2 1.19 -2.22 -0.32", "Cl3 1.94 1.12 0.68", "Ir4 1.34 -2.34 -2.75", "O5 -1.34 -0.78 -1.44", "Cl -1.13 -0.67 1.90", "Cl -1.33 2.14 -0.32", "Ir -2.78 0.01 -2.80", "Ir -1.38 -2.42 -2.79", "Ir 0.08 0.04 -2.80", "Ir -1.35 2.32 -2.75", "Ir 2.70 -1.58 -4.98", "Ir 1.36 -3.91 -4.97", "Ir 0.01 -1.58 -5.00", "Ir -0.06 -4.68 -2.75", "Ir 2.77 -4.67 -2.75", "Ir 2.69 0.04 -2.76", "Ir 4.08 -2.41 -2.75", "O 1.36 -5.48 -1.54", "O 4.08 -0.79 -1.53", "Ir -4.06 -2.35 -2.82", "O 1.35 3.92 -1.53"]}, "run_times": ["the ground state of a slab in VASP, in PBEsol and then RPBE and then r²SCAN (73 atoms): 1,735 s on 16 vCPUs (Intel Xeon).", "a core hole of a slab in VASP, in PBEsol and then RPBE and then r²SCAN, 5 runs (73 atoms): 2,114 to 4,775 s each on 16 vCPUs (AMD EPYC, Intel Xeon)."]}